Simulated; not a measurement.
{"film": "amorphous In–Ga–Zn oxide (In:Ga:Zn = 2:1:3)", "defect": "one added F", "series": "Added F atoms in amorphous In–Ga–Zn oxide (In:Ga:Zn = 2:1:3), from site to site", "method": "Plane-wave PAW DFT in our DFT code, at the one k-point (¼, ¼, ¼) and at the film's own fixed lattice. r²SCAN found the structures, with the middle of a smooth cutoff at 330 eV in the searches and then at 540 eV. HSE06, DD-PBE0 and HISS are single points at those structures, at 510 eV. DD-PBE0 has 1/ε∞ = 0.26 of exact exchange, by the film's calculated ε∞, and HISS is a double range-separated hybrid. An even number of electrons was relaxed without spin, and then tested for a lower magnetic state in r²SCAN, but not in the hybrids. \"HSE06, relaxed\" is no single point, but has each structure converged again in HSE06. At each charge DFT relaxed starting structures about the site. Where a first round of those gave a form of the wanted sort, with an even number of electrons, a learned potential proposed more. The lowest form of that sort was taken, which needn't be the lowest in the cell. Where hops were searched, it then settled, step by step, into any lower minimum that it reaches with its charge kept, either over less than 0.2 eV or, if that minimum is no hop away, by a way no higher than its lowest hop. The film wasn't annealed about it. Only the ion F⁻ was searched, between the film's atoms or in the place of an O that it pushes out. The first starts lay within about 3.5 Å of the chosen O, and were followed wherever they relaxed to. A formation energy has the Fermi level at the same method's conduction edge, counts F from ½F₂ at rest, and has Kumagai and Oba's correction for a charge's images. The edges are from a 2×2×2 mesh through Γ. Electrons that spread over more than a quarter of the atoms are the band's, and give no value. Atoms' charges and spins, lengths and harmonic wavenumbers are r²SCAN's, the last with all but the defect's own atoms held. A free energy adds the ideal gases, those atoms' modes and an O₂'s spin states, less the chosen O's three modes for each O of the film that those atoms include or replace, and no other change in the film's vibrations or edges. To see whether the glass itself had relaxed, each of r²SCAN's forms was undone and relaxed, which can miss a gain. A form one hop away wasn't, and may include one. It's the end of a hop that was recorded, and others may end lower. In, Ga and Zn count as bonded to O, F or N within 2.65, 2.35 and 2.5 Å, and to Cl within 0.35 more. Two anions are bonded within 2.1 Å, or 2.3 with Cl. A metal's count of O leaves out an added O₂. Its bond to O is broken or made if it passes that length by 0.15 Å on both sides. Coordinates are in Å from the middle of the defect's anions, or from the O that has most of a lone hole, as are a form's distances to the chosen site and to other forms. The film's change leaves out any atom that is added or taken out, with its bonds.", "film's_making": "The film is modelled by 7 cubic, periodic and stoichiometric cells of 162 atoms, with no surface and no hydrogen of their own. A learned potential cooled each from a melt, at 10 K/ps from 1,900 to 700 K, at no pressure. 3 more of this film's cells were dropped for beginning to crystallise. r²SCAN relaxed the cells to zero pressure, though a cube keeps a shear stress of about 1 GPa, and aged them: it put a vacancy (neutral, and +2) or a proton at each O, or a hydride beside each metal atom, relaxed, undid that and relaxed again, and kept any form that was over 0.04 eV lower with no O–O or metal–metal bond. A wider search can still find lower ones. A sputtered or ALD film isn't made so, and its structure may differ.", "known_errors": "At 30 sites of ten such defects in three compositions, r²SCAN's search was repeated with up to twice the starts and other random shakes. Of their 55 forms, 51 kept their energy within 0.05 eV. The other four differed by 0.3 to 0.5 eV (20 to 35% of r²SCAN's mean gap), two each way, so a search can miss a lower form. In cells four times as large, relaxed again in r²SCAN at the lower cutoff and with no new search, 55 formation energies moved by 0.13 eV, and 39 levels by 0.12 (root mean squares; both about 9% of that gap). Those of charged added O, of two holes and of two trapped electrons moved by up to 0.5. At the same structures, 16 r²SCAN levels differed in VASP by 0.04 eV, and 47 formation energies by 0.08 (root mean squares; 3 and 6% of that gap).", "lab_check": "No energy or level of this defect in an amorphous film was compared with a measurement, so those and their trends with composition are unchecked. In crystals, the enthalpies of making ZnF₂ and GaF₃ from their metals' oxides and F₂, with O₂ given off, were compared with measured ones, at 298 K and with r²SCAN's harmonic modes. HSE06's were 2.5% off (0.05 eV for each F; a root mean square), within our bar of 0.2 eV, r²SCAN's and DD-PBE0's 3%, and HISS's 6%. HSE06's gap of amorphous InGaZnO₄ is 21% under measured ones, and DD-PBE0's and HISS's are 8 to 9% over.", "cell": {"atoms": "In24 Ga12 Zn36 O90", "side_Å": 12.63, "film's_density_g/cm³": 6.06}, "site": "cell 2, site 161, an O that was chosen at random, apart from its cell's others", "cell's_gap_eV": {"r²SCAN": 1.14, "HSE06": 2.24, "DD-PBE0": 3.03, "HISS": 3.15, "HSE06, relaxed": 2.3}, "calculated_static_permittivity_in_the_correction": 14.4, "charges": [{"charge": "−1", "starting_structures": "54", "it_is": "a fluoride ion", "its_anions": [{"atom": "F", "its_metals_(and_how_many_O_each_has)": "Zn at 2.02 Å (3 O), In at 2.14 Å (4 O), Zn at 2.40 Å (3 O)", "Bader_charge_e": -0.79}], "from_the_chosen_site_Å": 3.41, "film's_change": {"furthest_move": "O by 2.71 Å", "move_over_0.5_Å": "2 O, 2 Zn and 1 In", "bonds_broken": "2 In–O and 3 Zn–O", "bonds_made": "3 In–O"}, "atoms_within_3.5_Å_xyz": "F 0.00 0.00 0.00; Zn -1.32 -1.40 -0.61; In 0.04 2.06 -0.59; Zn 1.70 -1.56 -0.66; O 0.15 -2.44 -1.35; O 1.72 1.53 -1.77; O -2.27 -0.34 -2.01; O 2.87 0.71 1.02; O -2.97 0.50 0.99; O -0.72 -1.10 2.91; Zn 0.49 -2.37 2.13; O -1.95 2.68 -0.42; O 2.12 -2.42 1.09; O -2.59 -2.21 0.58; O -0.65 2.14 -2.67", "its_own_atoms'_wavenumbers_cm⁻¹": [383, 238, 170], "formation_energy_eV": {"r²SCAN": -3.37, "HSE06": -3.28, "DD-PBE0": -3.64, "HISS": -3.87, "HSE06, relaxed": -3.3}, "of_which_the_images'_correction_in_r²SCAN_eV": 0.08, "to_add_for_a_free_energy_eV": {"against": "1 bar of F₂", "100 °C": 0.32}}], "note_on_the_runs": "A run of rough relaxations has up to four, with the time of all and the steps of the longest.", "run_times": ["rough r²SCAN relaxations of a search, in our DFT code, 16 runs (162 to 163 atoms): 119 to 1,222 s each on 4 vCPUs (AMD EPYC, Intel Xeon).", "relaxations with a learned potential, and not DFT (163 atoms): 8 s on one shared H100.", "r²SCAN relaxation and single point, in our DFT code, 2 runs (162 to 163 atoms): 176 to 212 s each on 8 vCPUs (AMD EPYC).", "single points in HSE06, DD-PBE0, HISS, with the search for lower states, in our DFT code (163 atoms): 53 s on one H100.", "HSE06 relaxation and single point, in our DFT code (163 atoms): 22 s on one H100.", "r²SCAN force constants by finite differences, in our DFT code, 2 runs (162 to 163 atoms): 187 to 624 s each on 8 vCPUs (AMD EPYC, Intel Xeon).", "the molecule F₂ in each method, with its modes, in our DFT code (2 atoms): 148 s on 8 vCPUs (AMD EPYC).", "rough r²SCAN relaxations of a search, in our DFT code (162 atoms): 32 s on 8 vCPUs (AMD EPYC).", "single points in HSE06, DD-PBE0, HISS, with the search for lower states, in our DFT code (162 atoms): 574 s on 16 vCPUs (AMD EPYC).", "HSE06 relaxation and single point, in our DFT code (162 atoms): 355 s on 16 vCPUs (AMD EPYC).", "single points in r²SCAN, HSE06, DD-PBE0, HISS, with the search for lower states, in our DFT code (162 atoms): 3,157 s on 32 vCPUs (Intel Xeon).", "single points in HSE06, with the search for lower states, in our DFT code (162 atoms): 38 s on one H100."]}